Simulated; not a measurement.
{"formula": "GdCuO2", "space_group": "P6_3/mmc", "property": "band gap and magnetic moments under pressure", "method": {"name": "r²SCAN, from cells of slightly less and more volume with the shape and atoms relaxed, at 0 K", "program": "dft", "known_error": "In our tests of r²SCAN on nine mostly stiff crystals without moments, the gap's dE/d ln V was on average 1.0 eV from the measured one and its dE/dP 7 meV per GPa, though a soft crystal's error per GPa can be many times that, and those tests say nothing of a magnet's slopes."}, "notes": ["The remaining notes are on the crystal's structure and ground state.", "r²SCAN binds monovalent Cu in oxides too weakly against divalent Cu and the metal, by about 0.1 eV for each Cu atom in our test against measurement. So it makes Cu₂O unstable against CuO and Cu, though the real one is stable.", "The gap in r²SCAN is typically 20 to 30% too narrow, by our tests.", "r²SCAN can choose the wrong magnetic order, or give one to a crystal that really has none."], "caution": "Some of these results are doubtful; see the notes after them.", "structure": {"cell": {"a": 3.612, "c": 11.331}, "sites": [["Gd", "2a", 0, 0, 0], ["Cu", "2c", "1/3", "2/3", 0.25], ["O", "4f", "1/3", "2/3", 0.0909]], "relaxed_in": "r²SCAN", "starting_structure": "a calculated one from the Open Quantum Materials Database"}, "values": {"gap_slope_with_pressure_meV_per_GPa": 2.8, "gap_slope_with_log_volume_eV": -0.34, "least_direct_gap_slope_with_log_volume_eV": -0.6, "log_moment_slope_with_log_volume": 0.02, "hydrostatic_bulk_modulus_GPa": 120}, "ground_state": {"method": "r²SCAN", "program": "dft", "energy_above_hull_meV_per_atom": 21, "band_gap_eV": 2.96, "magnetic_order": "antiferromagnetic"}, "notes_on_the_results": {"notes": ["With 2% less and more volume (steps of 0.02 in ln V), and the shape and atoms relaxed, in the same magnetic order, the pressure changes by +2.50 and −2.30 GPa, which is a bulk modulus of 120 GPa. Each 1% of volume changes a by 0.42% and c by 0.16%.", "The r²SCAN gap changes by +6 meV when squeezed and by −8 meV when stretched, so dE/d ln V is −0.34 eV and dE/dP is 2.8 meV per GPa.", "The least direct gap changes by +11 meV when squeezed and by −13 meV when stretched, so its dE/d ln V is −0.60 eV and its dE/dP is 5.0 meV per GPa.", "The integral of the spin density's size, which is 1.76 μB per atom, changes by −0.05% when squeezed and by +0.05% when stretched, so d ln m/d ln V is 0.02.", "A slope of under 1 eV in the volume is within the method's error, so even its sign is unsure."]}, "run_times": {"this_property": ["r²SCAN relaxation in a fixed cell, 6 runs (32 atoms, 90 k-points, spin-polarised): from 1.7 min (2 steps) to 3.8 min (7 steps) on 16 vCPUs, summing to 16 min.", "r²SCAN single point with band energies, 3 runs (32 atoms, 90 k-points, bands at 34 k-points, spin-polarised): 96 s to 2.1 min each on 16 vCPUs, summing to 5.5 min.", "Together these used 5.8 vCPU-hours."]}}